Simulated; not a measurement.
{"material": "amorphous SiO₂/largely crystalline HfO₂ with an oxide layer of 75% W and 25% Ce", "family": "dipole layers between amorphous silica and largely crystalline hafnia", "design": {"dopant": "W", "codopant": "Ce", "share": 25}, "added_cations_1e14_per_cm2": {"Ce": 1.81, "W": 5.44}, "method": "Learned potentials made this structure. NEP89 quenched the two films, and PET-MAD relaxed them, and then, with every mass set to 25 u, melted the middle of the stack at 5000 K, held it at 3200 K for 4.5 ps, cooled it to 1400 K in 9 ps and then to 100 K, and relaxed it. r²SCAN at 500 eV (PAW, Γ point, dipole correction) then relaxed it for up to 12 steps, towards 0.12 eV/Å. Atoms tagged 0 stayed where the potentials put them, and those tagged 2 moved as one body. The undoped stacks' and crystalline oxides' values were calculated beforehand in the DFT code, with the same PAW files. A threshold shift is the vacuum step of a blank, which is the same stack with a layer of HfO₂, less this stack's.", "check_against_measurements": "This method missed its check: for six elements, differences between mean shifts were 0.32 V off, where 0.25 was allowed and predicting no change gives 0.44. That supports a large change's direction, and not its size. The other quantities are unchecked. No measured shift was compared for Ce. No measured shift was compared for W.", "limits": "There is no silicon channel, gate metal or fixed charge, and the layer was put at the interface by hand. The potentials have no explicit long-range electrostatics. PET-MAD's energies favour large dipoles more than r²SCAN's do, so it probably exaggerates differences between layers. The slab's free faces can set its gap. The melt's height is fixed by an assumed volume for each oxide, which the added thickness mostly repeats.", "note": "This is one small glass. Its step scatters from glass to glass by 0.6 to 1.2 V, depending on the layer, so only the mean of many is a prediction. A state's shares are as the DFT code divides it among the atoms, and another division would give other shares.", "zero_of_the_shifts": "The blank only adds HfO₂ to HfO₂, which should shift nothing, yet its vacuum step lies 0.26 ± 0.05 V from that of the stack with no layer, for an unknown cause. So the zero of these shifts is unsure by about that much, and those from the blank were mostly more negative than the measured ones.", "threshold_shift_of_all_cells_V": {"mean": -0.38, "standard_error": 0.066, "cells": 123, "mean_from_the_stack_with_no_layer": -0.108}, "r2SCAN": {"vacuum_step_hafnia_less_silica_eV": -1.88, "slab_gap_eV": 1.271, "highest_filled_state_shares": {"O": 0.95, "Si": 0.04, "Hf": 0.01, "W": 0.0, "Ce": 0.0}, "lowest_empty_state_shares": {"O": 0.05, "Si": 0.0, "Hf": 0.0, "W": 0.0, "Ce": 0.95}, "threshold_shift_V": 1.146, "largest_force_left_eV_per_angstrom": 0.112, "dopants": {"Ce": {"effective_coordination_number": 4.63, "oxygen_bond_angstrom": 2.204, "share_of_its_oxygens_on_Si": 0.42, "share_of_its_oxygens_on_Hf": 0.33}, "W": {"effective_coordination_number": 4.65, "oxygen_bond_angstrom": 1.843, "share_of_its_oxygens_on_Si": 0.18, "share_of_its_oxygens_on_Hf": 0.5}}, "Si_O_Si_bridges": 42, "oxygens_on_one_Si": 12, "O_O_bonds": 0}, "structure_from_the_learned_potentials": {"cell_angstrom": [10.5, 10.5, 30.0], "elements": "O O Si O O O O O O O Si O O O Si Si O O Si Si O O Si Si O O Si O Si Si O Si Si Si Si Si O Si Si O Si O Si O O O O O Si O O O O O O Si O O O O O O O Si O O Si O O O O O O Hf Hf Hf O O O Hf O O O O O Hf O O O Hf Hf Hf O O O Hf O O O O O Hf O O O O O O O Hf O O O O Hf O Hf O O Hf Hf O O O Hf O O O O O Hf O Hf Hf Hf Hf O Hf O O O Hf O Hf W O O W O W O O O O O O O O Ce O W O W O O O O O O W O O Ce O", "tags": "101000101101001011110110100000111000111111111010111100001000001000010111221122212111221111121222212112122121221211111212211122222221111211122221111111111111111111111111111111", "positions_angstrom": [[8.832, 8.903, 9.921], [10.096, 2.97, 5.968], [1.806, 0.292, 11.089], [10.276, 7.886, 8.091], [8.275, 9.634, 7.448], [0.673, 5.413, 7.21], [8.383, 4.911, 10.25], [6.567, 9.819, 5.303], [1.336, 6.229, 9.635], [0.746, 1.169, 11.95], [7.968, 6.648, 6.317], [5.276, 5.431, 13.342], [10.433, 0.871, 7.512], [6.603, 4.826, 8.309], [5.764, 6.47, 12.192], [10.237, 1.318, 5.958], [5.811, 10.351, 13.919], [8.083, 9.514, 12.444], [7.41, 1.956, 11.006], [1.69, 4.972, 10.601], [8.426, 7.992, 5.461], [3.022, 1.374, 10.71], [6.649, 1.242, 13.992], [3.906, 7.888, 7.867], [4.558, 7.532, 11.888], [9.047, 0.356, 5.334], [1.273, 0.52, 8.344], [5.052, 3.951, 6.487], [8.095, 9.594, 5.835], [8.754, 8.41, 8.4], [6.467, 3.107, 10.348], [4.88, 8.692, 10.741], [3.05, 2.497, 9.523], [2.573, 0.771, 5.804], [4.541, 2.48, 6.938], [5.128, 10.182, 5.968], [2.277, 9.566, 12.011], [1.165, 1.643, 13.447], [7.663, 9.49, 10.884], [6.456, 8.493, 10.418], [6.818, 4.644, 9.901], [4.756, 10.068, 11.53], [2.092, 4.499, 13.571], [2.895, 4.033, 10.024], [2.09, 5.301, 12.152], [2.347, 10.496, 7.239], [7.081, 1.927, 12.602], [4.578, 6.407, 7.718], [9.486, 3.746, 9.983], [0.365, 4.066, 10.706], [5.966, 5.652, 10.817], [8.934, 2.389, 10.665], [7.896, 7.128, 7.886], [5.435, 1.147, 6.65], [3.135, 2.264, 6.142], [9.962, 4.317, 6.93], [7.234, 0.484, 10.398], [4.354, 2.448, 8.545], [2.32, 7.533, 7.628], [6.473, 6.124, 5.96], [8.878, 5.3, 6.207], [1.109, 0.936, 5.123], [4.042, 8.472, 9.379], [0.96, 6.769, 8.104], [9.624, 3.639, 8.377], [4.681, 8.892, 6.853], [5.628, 5.337, 7.11], [1.733, 2.062, 8.692], [3.78, 10.468, 5.044], [9.782, 2.668, 16.446], [1.045, 3.258, 13.57], [1.165, 10.197, 9.706], [5.665, 5.699, 22.945], [6.92, 2.197, 24.527], [8.515, 3.949, 19.57], [5.887, 2.233, 20.831], [8.388, 5.701, 23.132], [5.666, 2.197, 22.945], [5.628, 0.448, 24.902], [3.31, 7.488, 19.629], [5.626, 7.454, 24.901], [5.586, 2.238, 14.728], [7.291, 5.74, 19.495], [9.803, 2.264, 19.353], [0.373, 3.949, 24.893], [9.504, 7.449, 23.42], [3.684, 0.047, 17.438], [9.764, 7.468, 21.243], [9.736, 3.99, 21.284], [3.309, 0.444, 19.56], [8.495, 0.566, 19.569], [6.922, 9.196, 24.527], [9.778, 0.401, 21.221], [3.14, 2.2, 23.141], [5.669, 9.194, 22.943], [9.503, 3.949, 23.419], [0.374, 0.448, 24.894], [9.893, 5.631, 19.245], [8.39, 9.198, 23.133], [6.964, 4.081, 21.103], [6.906, 7.312, 21.173], [4.252, 7.452, 23.431], [8.578, 0.307, 17.492], [8.07, 7.447, 24.95], [2.815, 3.949, 24.953], [7.252, 6.71, 15.736], [5.627, 3.951, 24.902], [4.556, 2.248, 19.346], [8.068, 3.949, 24.945], [1.665, 9.198, 24.526], [2.081, 2.077, 19.27], [0.373, 7.449, 24.894], [7.027, 0.529, 21.072], [1.79, 3.937, 20.922], [8.5, 7.386, 19.664], [4.528, 0.455, 21.258], [0.684, 2.163, 20.801], [0.416, 5.693, 22.937], [7.935, 0.937, 14.934], [1.666, 5.697, 24.525], [6.922, 5.699, 24.526], [1.797, 7.434, 21.083], [4.505, 7.25, 21.31], [4.934, 4.706, 16.09], [9.503, 0.45, 23.421], [3.138, 9.202, 23.141], [2.814, 0.45, 24.956], [3.139, 5.701, 23.139], [0.413, 2.197, 22.939], [8.069, 0.448, 24.948], [4.254, 0.45, 23.432], [10.053, 9.238, 19.144], [3.742, 10.055, 13.264], [0.756, 9.216, 20.829], [6.006, 9.256, 20.88], [4.255, 3.951, 23.43], [7.013, 7.157, 12.935], [3.179, 3.819, 19.397], [4.763, 5.674, 19.405], [0.415, 9.194, 22.939], [8.386, 2.198, 23.132], [1.667, 2.198, 24.525], [2.812, 7.449, 24.954], [0.699, 5.684, 20.8], [9.536, 1.037, 16.023], [1.827, 0.433, 21.095], [4.721, 9.116, 19.387], [5.208, 4.051, 14.551], [5.952, 9.022, 16.405], [10.088, 8.841, 17.187], [2.147, 5.794, 19.208], [9.786, 5.448, 15.674], [1.911, 5.489, 14.816], [3.562, 8.966, 14.999], [0.954, 7.763, 16.979], [2.205, 9.185, 19.349], [0.448, 0.043, 16.872], [8.79, 7.633, 17.66], [1.386, 5.464, 16.872], [7.93, 4.38, 17.522], [5.881, 5.682, 20.833], [3.528, 3.727, 13.859], [8.073, 5.165, 15.933], [7.549, 9.166, 19.564], [4.537, 4.098, 21.278], [9.327, 9.062, 15.509], [7.252, 4.166, 14.639], [0.098, 0.985, 14.468], [3.646, 7.508, 17.491], [4.225, 9.02, 16.683], [2.68, 1.12, 13.766], [7.323, 2.278, 19.358], [7.448, 8.682, 14.336], [2.585, 3.994, 17.456]]}, "structure_after_r2SCAN": {"cell_angstrom": [10.5, 10.5, 30.0], "elements": "O O Si O O O O O O O Si O O O Si Si O O Si Si O O Si Si O O Si O Si Si O Si Si Si Si Si O Si Si O Si O Si O O O O O Si O O O O O O Si O O O O O O O Si O O Si O O O O O O Hf Hf Hf O O O Hf O O O O O Hf O O O Hf Hf Hf O O O Hf O O O O O Hf O O O O O O O Hf O O O O Hf O Hf O O Hf Hf O O O Hf O O O O O Hf O Hf Hf Hf Hf O Hf O O O Hf O Hf W O O W O W O O O O O O O O Ce O W O W O O O O O O W O O Ce O", "tags": "101000101101001011110110100000111000111111111010111100001000001000010111221122212111221111121222212112122121221211111212211122222221111211122221111111111111111111111111111111", "positions_angstrom": [[8.813, 8.913, 9.92], [10.096, 2.97, 5.968], [1.768, 0.353, 11.104], [10.276, 7.886, 8.091], [8.275, 9.634, 7.448], [0.673, 5.413, 7.21], [8.384, 4.947, 10.245], [6.567, 9.819, 5.303], [1.306, 6.253, 9.627], [0.742, 1.262, 11.98], [7.968, 6.648, 6.317], [5.424, 5.574, 13.376], [10.433, 0.871, 7.512], [6.603, 4.826, 8.309], [5.804, 6.547, 12.144], [10.237, 1.318, 5.958], [5.71, 10.32, 13.898], [8.027, 9.638, 12.382], [7.36, 1.998, 10.961], [1.693, 4.98, 10.539], [8.426, 7.992, 5.461], [2.987, 1.424, 10.717], [6.529, 1.218, 13.911], [3.906, 7.888, 7.867], [4.58, 7.606, 11.914], [9.047, 0.356, 5.334], [1.273, 0.52, 8.344], [5.052, 3.951, 6.487], [8.095, 9.594, 5.835], [8.754, 8.41, 8.4], [6.434, 3.17, 10.336], [4.839, 8.759, 10.732], [3.038, 2.508, 9.495], [2.573, 0.771, 5.804], [4.541, 2.48, 6.938], [5.128, 10.182, 5.968], [2.188, 9.606, 12.035], [1.202, 1.752, 13.46], [7.63, 9.563, 10.812], [6.409, 8.58, 10.377], [6.819, 4.692, 9.892], [4.663, 10.118, 11.531], [2.32, 4.553, 13.432], [2.882, 4.057, 9.933], [2.185, 5.357, 12.037], [2.347, 10.496, 7.239], [6.923, 1.932, 12.53], [4.578, 6.407, 7.718], [9.479, 3.769, 9.983], [0.366, 4.083, 10.703], [5.958, 5.724, 10.777], [8.895, 2.437, 10.693], [7.896, 7.128, 7.886], [5.435, 1.147, 6.65], [3.135, 2.264, 6.142], [9.962, 4.317, 6.93], [7.205, 0.545, 10.302], [4.354, 2.448, 8.545], [2.32, 7.533, 7.628], [6.473, 6.124, 5.96], [8.878, 5.3, 6.207], [1.109, 0.936, 5.123], [4.009, 8.478, 9.381], [0.96, 6.769, 8.104], [9.624, 3.639, 8.377], [4.681, 8.892, 6.853], [5.628, 5.337, 7.11], [1.73, 2.066, 8.665], [3.78, 10.468, 5.044], [9.252, 2.85, 16.166], [1.215, 3.371, 13.564], [1.135, 10.239, 9.727], [5.364, 5.86, 22.843], [6.619, 2.358, 24.424], [8.234, 4.1, 19.498], [5.613, 2.373, 20.729], [8.087, 5.862, 23.03], [5.365, 2.359, 22.842], [5.327, 0.609, 24.799], [3.015, 7.622, 19.553], [5.325, 7.615, 24.799], [5.614, 2.259, 14.758], [6.935, 5.88, 19.363], [9.513, 2.439, 19.231], [0.072, 4.111, 24.791], [9.203, 7.61, 23.317], [3.576, 0.211, 17.387], [9.464, 7.682, 21.143], [9.447, 4.117, 21.195], [2.993, 0.669, 19.418], [8.216, 0.714, 19.463], [6.621, 9.357, 24.424], [9.476, 0.596, 21.136], [2.839, 2.361, 23.038], [5.367, 9.355, 22.841], [9.201, 4.11, 23.316], [0.073, 0.61, 24.792], [9.532, 5.831, 19.269], [8.089, 9.359, 23.03], [6.678, 4.244, 21.034], [6.629, 7.448, 21.089], [3.951, 7.613, 23.329], [8.336, 0.485, 17.364], [7.768, 7.608, 24.847], [2.513, 4.11, 24.851], [7.713, 6.67, 15.468], [5.325, 4.113, 24.799], [4.264, 2.413, 19.275], [7.766, 4.11, 24.843], [1.364, 9.359, 24.424], [1.778, 2.278, 19.158], [0.071, 7.61, 24.792], [6.731, 0.671, 20.958], [1.489, 4.111, 20.854], [8.191, 7.497, 19.578], [4.232, 0.543, 21.097], [0.374, 2.343, 20.7], [0.115, 5.854, 22.835], [7.872, 0.826, 14.733], [1.365, 5.858, 24.423], [6.62, 5.86, 24.424], [1.507, 7.598, 20.998], [4.228, 7.46, 21.211], [4.928, 4.761, 15.98], [9.202, 0.611, 23.318], [2.837, 9.363, 23.038], [2.512, 0.611, 24.854], [2.837, 5.862, 23.037], [0.112, 2.358, 22.836], [7.768, 0.609, 24.846], [3.953, 0.611, 23.33], [9.826, 9.559, 19.073], [3.658, 10.021, 13.286], [0.49, 9.406, 20.754], [5.703, 9.385, 20.744], [3.953, 4.113, 23.327], [7.102, 7.269, 12.775], [2.914, 3.999, 19.36], [4.44, 5.821, 19.345], [0.114, 9.356, 22.836], [8.085, 2.359, 23.03], [1.366, 2.36, 24.423], [2.511, 7.61, 24.852], [0.406, 5.862, 20.717], [9.344, 1.154, 15.904], [1.535, 0.633, 20.988], [4.527, 9.11, 19.139], [5.351, 4.097, 14.485], [5.86, 9.028, 16.456], [9.933, 9.048, 17.176], [1.844, 5.943, 19.11], [10.122, 5.338, 15.724], [2.256, 5.64, 14.615], [3.501, 9.028, 15.099], [0.78, 7.95, 17.015], [1.978, 9.354, 19.284], [0.252, 0.293, 16.893], [8.608, 7.884, 17.611], [1.762, 5.816, 16.636], [7.897, 4.618, 17.454], [5.599, 5.829, 20.738], [3.744, 3.739, 13.602], [8.37, 5.068, 15.816], [7.285, 9.317, 19.482], [4.25, 4.239, 21.185], [9.305, 9.273, 15.443], [7.354, 4.151, 14.555], [0.067, 1.213, 14.484], [3.401, 7.532, 17.412], [4.151, 9.113, 16.794], [2.67, 1.126, 13.797], [7.03, 2.446, 19.259], [7.475, 8.72, 14.244], [2.608, 4.185, 17.378]]}, "run_times": ["melt and quench of 2 cells with the learned potential PET-MAD, 64 runs (174 atoms): 2,205 to 5,605 s each on 4 vCPUs (AMD EPYC, Intel Xeon).", "r²SCAN relaxation, 128 runs (174 atoms): 479 to 16,549 s each on 16 vCPUs (AMD EPYC, Intel Xeon).", "HSE06 single point, 4 runs (174 atoms): 662 to 1,140 s each on 16 vCPUs (AMD EPYC, Intel Xeon)."]}